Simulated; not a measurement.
{"reaction": "CoCp(CO)(thf) → CoCp(CO) + THF", "what": "Loss of thf from carbonyl(cyclopentadienyl)(tetrahydrofuran)cobalt as a neutral molecule, in the gas", "ligands": {"Cp": "cyclopentadienyl", "CO": "carbonyl", "thf": "tetrahydrofuran"}, "about": "Each species is calculated as one uncharged molecule in vacuum, in its lowest form found, whatever its form in a real solid, liquid or vapour. Molecules are chosen to fill series, and some have never been made.", "series": ["Loss of thf from MCp(CO)(thf) as a neutral molecule, in the gas", "Loss of L from CoCp(CO)L as a neutral molecule, in the gas"], "method": {"program": "The DFT code, in Gaussian basis sets, with all electrons and scalar relativity (X2C).", "structures": "Shapes, conformers and spins were searched with the learned potential OrbMol-v2. The lowest few of each spin were then relaxed in PBE0-D3(BJ), which also gave the harmonic vibrations. That used x2c-TZVPPall on C and H, and the energies' basis on other atoms.", "energies": "Single points on those structures, each with a search for lower electronic states, in x2c-TZVPPall (quadruple zeta from K on) with added diffuse functions, and with no counterpoise correction. Open shells are unrestricted, and so is a singlet where that lowers it. Each species has the spin that is lowest in ωB97M-V, which is the main method. ωB97M(2) is a double hybrid. Its second-order term can fail badly for a partly filled d shell, above all in the first row.", "thermal_terms": "An ideal gas at 1 bar, of rigid rotors with PBE0-D3(BJ)'s unscaled harmonic vibrations. The entropy of modes under about 100 cm⁻¹ is damped by Grimme's formula. Only one conformer counts, so entropies and free energies of floppy molecules are rough. All the methods share these terms, and the spin–orbit shift.", "charges_and_bond_orders": "Intrinsic charges and spin populations come from the DFT code's own form of intrinsic atomic orbitals, and bond orders are Wiberg–Mayer indices in similar orbitals.", "spin_orbit_coupling": "Only degenerate radicals' first-order lowering is counted, from their PBE0 orbitals, or for a free atom from the DFT code's built-in PBE atom."}, "check_against_measurements": "On 25 measured binding enthalpies of neutral ligands (mostly CO on transition metals, and amines and ethers on group 13), ωB97M-V is off by a mean of 13 kJ/mol (12%), and misses the marks that were set beforehand. Its changes between like molecules are 52% off, and 23 of the 27 clear ones have the right sign. The other methods' mean errors are PBE0-D3(BJ) 14% (a miss), r²SCAN-D4 17% (a miss), ωB97M(2) 27% (a miss), CCSD(T) 9.9% on 18. CCSD(T)'s leaves out 2 cases with a free Cu atom or opposed spins, withheld by a rule made after this check showed that such values can be far off.", "check_of_the_search": "Of 139 random reactions that were searched again, with 2.5 times the effort and other random starts, 0 of 263 species and 2 of 32 saddles came out over 4 kJ/mol lower. The largest fall in a barrier was 41 kJ/mol (13%). The reaction enthalpies moved by a mean of 0.1 kJ/mol (0.04%). That leaves out 1 whose repeat hadn't ended.", "doubts": ["Some of these results are doubtful; see the notes after them."], "products_less_reactants": {"enthalpy_at_298_K_kJ_per_mol": {"ωB97M-V": 45.7, "PBE0-D3(BJ)": 38.8, "r²SCAN-D4": 42.1, "ωB97M(2)": 42.1}, "agreement": "The 4 values agree on its sign. They span 7 kJ/mol, or 15% of ωB97M-V's.", "no_value": {"CCSD(T)": "A run failed, or lacked memory."}, "its_parts_kJ_per_mol": {"ωB97M-V electronic energy": 50.8, "spin–orbit shift": 0.0, "PBE0-D3(BJ) zero-point energy": -2.4, "heating to 298 K": -2.7}, "PBE0-D3(BJ)_entropy_at_298_K_J_per_mol_K": 153, "ωB97M-V_Gibbs_energy_at_1_bar_kJ_per_mol": {"298 K": 0, "500 K": -34, "700 K": -67}, "D3(BJ)_dispersion's_part_of_PBE0's_value_kJ_per_mol": 15.8}, "the_broken_bond_in_PBE0-D3(BJ)": {"ligand": "thf", "distances_Å": {"Co–O": 2.18}, "bond_order": 0.16, "relaxed_force_constant_N_per_m": 41, "ligand's_intrinsic_charge_e": 0.07, "ligand's_Bader_charge_e": 0.03, "electronic_energy_to_part_the_unrelaxed_fragments_kJ_per_mol": 51, "their_relaxation_afterwards_kJ_per_mol": {"the rest": -6, "the ligand": -1}}, "ceilings_on_the_rate": {"method": "A rough ceiling, as no path was searched: the equilibrium constant, times the rate at which the two products would rejoin if every collision of hard spheres 5 Å across did so, and at most kT/h. A barrier to rejoining, a change of spin or the need to line up makes the real rate lower, perhaps by powers of ten. It's the forward rate alone, in the high-pressure limit, so a small molecule at a reactor's pressure can be far slower, and a surface far faster. The rates aren't checked against measurements, and an error of 10 kJ/mol changes one 8-fold at 300 °C. The methods share their entropies, whose error can be tenfold too, and isn't in the spread.", "200 °C": {"log10_of_the_rate_per_s": {"ωB97M-V": 12.9, "PBE0-D3(BJ)": 13.0, "r²SCAN-D4": 13.0, "ωB97M(2)": 13.0}, "spread_across_methods_in_powers_of_ten": 0.1, "at the cap that kT/h sets": ["PBE0-D3(BJ)", "r²SCAN-D4", "ωB97M(2)"], "in_ωB97M-V": {"set_by": "the products' parting", "ΔH_kJ_per_mol": 43, "log10_of_the_prefactor_of_exp(−ΔH/RT)_per_s": 17.7}}, "300 °C": "In every method it's at the cap that kT/h sets, 10^13.1 per s, so the energies don't limit it.", "400 °C": "In every method it's at the cap that kT/h sets, 10^13.1 per s, so the energies don't limit it."}, "species": [{"species": "CoCp(CO)(thf)", "name": "carbonyl(cyclopentadienyl)(tetrahydrofuran)cobalt", "formula": "C10H13CoO2", "spin": "triplet", "⟨S²⟩_in_ωB97M-V": 2.052, "spins_tried": ["singlet", "triplet"], "electronic_energies_of_other_low_spins_over_this_one_kJ_per_mol": {"broken-symmetry singlet (a mixture of spins, with ⟨S²⟩ = 0.33 in ωB97M-V)": {"ωB97M-V": 31.9, "PBE0-D3(BJ)": 33.6, "r²SCAN-D4": 9.8, "ωB97M(2)": -60.5}}, "starts_relaxed": {"by the learned potential": 66, "by DFT, until clearly higher": 6}, "in_PBE0-D3(BJ)": {"bonds_to_the_centre": [{"ligand": "Cp", "count": 1, "binds": "by 5 of its 5 possible donor atoms", "distances_Å": {"Co–C": [2.167, 2.188, 2.195, 2.255, 2.26]}, "sum_of_those_bonds'_orders": 0.75, "ligand's_intrinsic_charge_e": -0.7}, {"ligand": "CO", "count": 1, "distances_Å": {"Co–C": 1.78}, "bond_order": 0.97, "relaxed_force_constant_N_per_m": 277, "ligand's_intrinsic_charge_e": -0.24}, {"ligand": "thf", "count": 1, "distances_Å": {"Co–O": 2.18}, "bond_order": 0.16, "relaxed_force_constant_N_per_m": 41, "ligand's_intrinsic_charge_e": 0.07}], "angles_degrees": {"C–Co–Cp": [130], "C–Co–O": [100], "Cp–Co–O": [129]}, "centre's_charge_e": {"intrinsic": 0.87, "Bader": 0.8}, "centre's_intrinsic_spin_population": 1.93, "dipole_moment_D": 5.33, "highest_filled_level_eV": -5.02, "orbital_gap_eV": 4.4, "zero_point_energy_kJ_per_mol": 551.3, "entropy_at_298_K_J_per_mol_K": 510, "strongest_harmonic_infrared_bands_[cm⁻¹,km/mol]": [[791, 151], [919, 74], [1106, 62], [2078, 1009], [3048, 54]], "atoms_Å": "Co 0.000 0.000 0.000; C 1.237 -1.106 1.426; C 1.046 -1.882 0.251; C 1.650 -1.188 -0.827; C 2.233 -0.002 -0.317; C 1.987 0.041 1.075; H 0.908 -1.366 2.420; H 0.553 -2.840 0.199; H 1.688 -1.515 -1.855; H 2.769 0.738 -0.891; H 2.286 0.831 1.747; C -0.478 1.707 0.155; O -0.630 2.833 0.305; C -3.845 -0.919 -2.069; C -2.917 -1.954 -2.694; C -1.839 -2.090 -1.635; O -1.763 -0.808 -0.996; C -2.858 0.022 -1.411; H -4.487 -1.386 -1.318; H -4.481 -0.413 -2.794; H -3.406 -2.903 -2.911; H -2.491 -1.569 -3.623; H -2.103 -2.836 -0.880; H -0.856 -2.330 -2.037; H -2.483 0.772 -2.113; H -3.248 0.531 -0.530"}}, {"species": "CoCp(CO)", "name": "carbonyl(cyclopentadienyl)cobalt", "formula": "C6H5CoO", "spin": "triplet", "⟨S²⟩_in_ωB97M-V": 2.032, "spins_tried": ["singlet", "triplet"], "electronic_energies_of_other_low_spins_over_this_one_kJ_per_mol": {"broken-symmetry singlet (a mixture of spins, with ⟨S²⟩ = 0.99 in ωB97M-V)": {"ωB97M-V": 54.7, "PBE0-D3(BJ)": 51.3, "r²SCAN-D4": 46.6, "ωB97M(2)": 26.5}}, "starts_relaxed": {"by the learned potential": 46, "by DFT, until clearly higher": 2}, "in_PBE0-D3(BJ)": {"bonds_to_the_centre": [{"ligand": "Cp", "count": 1, "binds": "by 5 of its 5 possible donor atoms", "distances_Å": {"Co–C": [2.099, 2.143, 2.143, 2.21, 2.21]}, "sum_of_those_bonds'_orders": 0.86, "ligand's_intrinsic_charge_e": -0.66}, {"ligand": "CO", "count": 1, "distances_Å": {"Co–C": 1.77}, "bond_order": 0.97, "relaxed_force_constant_N_per_m": 302, "ligand's_intrinsic_charge_e": -0.18}], "angles_degrees": {"C–Co–Cp": [139]}, "centre's_charge_e": {"intrinsic": 0.84, "Bader": 0.7}, "centre's_intrinsic_spin_population": 1.93, "dipole_moment_D": 1.11, "highest_filled_level_eV": -6.14, "orbital_gap_eV": 4.41, "zero_point_energy_kJ_per_mol": 241.5, "entropy_at_298_K_J_per_mol_K": 366, "strongest_harmonic_infrared_bands_[cm⁻¹,km/mol]": [[529, 24], [806, 78], [815, 26], [1028, 41], [2118, 1135]], "atoms_Å": "Co 0.000 0.000 0.000; C -2.056 0.420 0.051; C -1.774 -0.519 1.085; C -1.314 -1.710 0.483; C -1.310 -1.521 -0.924; C -1.768 -0.213 -1.192; H -2.470 1.408 0.183; H -1.896 -0.351 2.144; H -1.008 -2.604 1.003; H -1.001 -2.246 -1.661; H -1.885 0.229 -2.170; C 1.683 -0.542 -0.069; O 2.734 -0.984 -0.126"}}, {"species": "THF", "name": "tetrahydrofuran", "formula": "C4H8O", "smiles": "C1CCOC1", "spin": "singlet"}], "notes_on_the_results": {"doubts": ["The methods disagree on the spin of CoCp(CO)(thf): the broken-symmetry singlet (a mixture of spins, with ⟨S²⟩ = 0.33 in ωB97M-V) is lower in ωB97M(2). Every value is for the triplet."]}, "run_times": ["search over shapes, conformers and spins, with the learned potential OrbMol-v2, 3 runs (13 to 26 atoms): 16 to 378 s each on 4 vCPUs (AMD EPYC).", "PBE0-D3(BJ) relaxations and vibrations, in the DFT code (26 atoms): 3,554 s on 16 vCPUs (AMD EPYC).", "single points in four functionals, with PBE0's charges and bond orders, in the DFT code, 2 runs (26 atoms): 555 to 836 s each on 16 vCPUs (AMD EPYC, Intel Xeon).", "PBE0-D3(BJ) relaxations and vibrations, in the DFT code (13 atoms): 352 s on 8 vCPUs (AMD EPYC).", "single points in four functionals, with PBE0's charges and bond orders, in the DFT code, 2 runs (13 atoms): 175 to 320 s each on 8 vCPUs (AMD EPYC).", "PBE0-D3(BJ) relaxations and vibrations, in the DFT code (13 atoms): 22 s on 4 vCPUs (AMD EPYC).", "single points in four functionals, with PBE0's charges and bond orders, in the DFT code (13 atoms): 46 s on 4 vCPUs (AMD EPYC).", "CCSD(T), not tried on CPUs once it had given no value on a GPU: 1 s on 4 vCPUs (AMD EPYC).", "CCSD(T) in a triple-zeta basis, and MP2 in a quadruple-zeta one, in the DFT code, in which at least one calculation stopped for want of memory (13 atoms): 316 s on 16 vCPUs (AMD EPYC).", "CCSD(T) in a triple-zeta basis, and MP2 in a quadruple-zeta one, in the DFT code (13 atoms): 749 s on 32 vCPUs (AMD EPYC).", "CCSD(T) in a triple-zeta basis, and MP2 in a quadruple-zeta one, in the DFT code (13 atoms): 18 s on 16 vCPUs (AMD EPYC).", "PBE0-D3(BJ) single points of the two unrelaxed fragments, in the DFT code (13 atoms): 21 s on 8 vCPUs (AMD EPYC)."]}